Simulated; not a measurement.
{"formula": "SrAg2PbBr6", "space_group": "R-3", "property": "refractive index and optical absorption", "method": {"name": "r²SCAN with spin–orbit coupling, by independent particles, with the shift that would give HSE06's gap without the coupling, and without excitons, local fields or phonons", "program": "dft", "known_error": "In our tests it missed 15 measured gaps of compounds of Tl, Pb or Bi by 0.4 eV on average, mostly too low, and eight refractive indices were 4% too high."}, "notes": ["Each transition is smeared by 0.1 eV, which limits how well an onset is placed.", "In our tests on five halides of Tl or Pb, HSE06's gap with the coupling was 0.4 to 1.0 eV narrower than the measured one.", "The remaining notes are on the crystal's structure and ground state.", "r²SCAN+rVV10 puts Cu's and Ag's filled d levels too high, so such a compound's gap is typically 1 to 2 eV too narrow, and can close.", "With spin–orbit coupling a gap in r²SCAN+rVV10 is usually too narrow, so it needn't be nearer the real one than the gap without."], "caution": "The crystal's structure or ground state is in some doubt; see the notes after the results.", "structure": {"cell": {"a": 7.232, "c": 21.113}, "sites": [["Ag", "6c", 0, 0, 0.3318], ["Sr", "3a", 0, 0, 0], ["Pb", "3b", 0, 0, 0.5], ["Br", "18f", 0.0051, 0.3519, 0.9206]], "relaxed_in": "r²SCAN+rVV10", "starting_structure": "a calculated one from the Alexandria database"}, "values": {"refractive_index_at_long_wavelengths": 2.04, "electronic_permittivity": 4.17, "refractive_index_at_589_nm": 2.14, "refractive_index_at_589_nm_by_polarisation": {"across c": 2.12, "along c": 2.17}, "birefringence_at_long_wavelengths": 0.042, "birefringence_at_589_nm": 0.05, "abbe_number": 14, "onset_of_direct_absorption_at_1_per_μm_eV": 3.52, "onset_above_band_gap_eV": 0.06, "onset_of_direct_absorption_at_10_per_μm_eV": 3.54, "direct_absorption_at_589_nm_per_μm": 0, "efficiency_of_an_ideal_solar_cell_0.5_μm_thick_by_direct_absorption_percent": 1.2}, "ground_state": {"method": "r²SCAN+rVV10", "program": "dft", "energy_above_hull_meV_per_atom": 52, "magnetic_order": "none"}, "notes_on_the_results": {"notes": ["Every transition is moved up by 0.67 eV, which without the coupling would make the least direct gap 4.18 eV, as in HSE06. The coupling narrows r²SCAN's least direct gap by 0.66 eV, to 2.85 eV, which the shift makes 3.52 eV. It narrows r²SCAN's band gap by 0.56 eV, and the same change turns the 4.01 eV in HSE06 into 3.46 eV.", "All polarisations reach 1 per μm together, at 3.52 eV.", "Up to 11 eV, the mean ε₂, smoothed by 0.1 eV, has 5 peaks, of which the lowest in energy and the most prominent are 3.3 at 3.8 eV, 4.2 at 6.8 eV, 4.3 at 8.2 eV and 4.4 at 9.6 eV.", "Without the coupling, by the same functional and shift, absorption would reach 1 per μm at 4.18 eV, which is 0.17 eV above its band gap of 4.01 eV; the spread between polarisations would be 0.15 eV; the index at 589 nm would be 2.09; the Abbe number would be 18.8; a film's efficiency would be 0.0%.", "The remaining notes are on the crystal's structure and ground state.", "The crystal's relaxation began in space group P1 with 10 atoms in the primitive cell, and ended within 0.03 Å of the higher symmetry of space group R-3.", "Started from a learned potential's guess instead, DFT relaxes the crystal into another form, with space group R3 and 31.29 Å³ per atom, which is 7 meV per atom lower, and which the energy above the hull doesn't count."]}, "run_times": {"this_property": ["r²SCAN single point (10 atoms, 48 k-points): 19 s on 4 vCPUs (Intel Xeon).", "r²SCAN single point (10 atoms, 5×5×5 k-mesh): 18 s on 16 vCPUs (Intel Xeon).", "r²SCAN single point with band energies, 2 runs (10 atoms, 48 k-points): 21 s (bands at 125 k-points) and 21 s (bands at 111 k-points) on 16 vCPUs (Intel Xeon).", "r²SCAN single point with band energies (10 atoms, 48 k-points, bands at 30 k-points): 27 s on 4 vCPUs (Intel Xeon).", "HSE06 single point with band energies (10 atoms, 3×3×3 k-mesh, bands at 10 k-points): 67 s on 16 vCPUs (Intel Xeon).", "r²SCAN+SOC single point with band energies (10 atoms, 48 k-points, with a search for the band edges over many further k-points): 36 s on 16 vCPUs (Intel Xeon).", "r²SCAN+SOC single point with independent-particle optics (10 atoms, 60 k-points, 480-point k-mesh for the optics, 226 bands): 13 min on 16 vCPUs (Intel Xeon).", "r²SCAN single point with independent-particle optics (10 atoms, 60 k-points, 480-point k-mesh for the optics, 113 bands): 79 s on 16 vCPUs (Intel Xeon).", "r²SCAN single point with independent-particle optics (10 atoms, 60 k-points, 113 bands, k·p interpolation between the k-points): 2.5 min on 4 vCPUs (Intel Xeon).", "Together these used 4.8 vCPU-hours."]}}